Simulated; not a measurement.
{"formula": "Cs2Rb4Au2O", "space_group": "I4/mmm", "property": "orbital make-up of the electronic states", "method": {"name": "r²SCAN, with Löwdin's projections of the states", "program": "our DFT code", "known_error": "In our tests on 61 crystals, our DFT code and VASP agreed within 0.05 eV on a centre and 1 point on a share nine times in ten, but another choice of orbitals often changes a share by 10 to 60% of itself, and typically moves a centre by 0.1 eV, or by 0.3 for an early metal's d and 0.7 for a metal's p."}, "notes": ["Our DFT code projects the states on free atoms' orbitals, made orthogonal by Löwdin's method, and our own script averages over energy, so counts and shares are approximate.", "A shell's centre is the mean energy of the middle 80% of its filled states, over all its element's atoms, and its marks are the means around their 10% and 90% points. Its count includes its share of the bonds, so a formally empty shell has one too.", "What a shell has below the lowest energy that is counted, as in the 2s bands of N, O and F, is left out, so its count can be short.", "Energies are from the Fermi level, and states are counted down to −12 eV, or −17 for Cs 5p and Rb 4p. A shell may have gaps between its marks, so its centre is a mean and needn't be a level. Weight in a distant band can pull a mark far out, and the centre too.", "Densities of states are of both spins, and are converged to about 5%, except beside narrow peaks and in dips. Those at the Fermi level are averaged over about 0.1 eV, so beside a steep edge they take in its tail.", "The empty d shells of Cs and Rb aren't projected on, though those of Ca, Sr and Ba are. So the other atoms' figures take in part of that weight, and can read up to about a fifth higher than they would beside one of those three.", "These states are calculated without spin–orbit coupling, which would split Au 5d, Cs 5p and Rb 4p."], "caution": "Some of these results are doubtful; see the notes after them.", "structure": {"cell": {"a": 7.988, "c": 11.677}, "sites": [["Cs", "4e", 0, 0, 0.2361], ["Rb", "8h", 0.2362, 0.2362, 0], ["Au", "4d", 0, 0.5, 0.25], ["O", "2a", 0, 0, 0]], "relaxed_in": "r²SCAN", "starting_structure": "a calculated one from the Alexandria database"}, "values": {"filled_shells": {"Cs 5p": {"electrons_per_atom": 5.9, "centre_eV": -10.67, "lower_mark_eV": -10.7, "upper_mark_eV": -10.4}, "Rb 4p": {"electrons_per_atom": 5.9, "centre_eV": -13.32, "lower_mark_eV": -13.5, "upper_mark_eV": -13.1}, "Au 5d": {"electrons_per_atom": 9.9, "centre_eV": -3.98, "lower_mark_eV": -4.0, "upper_mark_eV": -3.9}, "O 2p": {"electrons_per_atom": 5.4, "centre_eV": -2.42, "lower_mark_eV": -2.5, "upper_mark_eV": -2.3}}, "states_at_the_fermi_level_per_eV_per_atom": 0.66, "mean_states_per_eV_per_atom_in_ranges_from_the_fermi_level": {"−1.5 to 0 eV": 0.15, "−0.3 to 0 eV": 0.48, "0 to 0.3 eV": 0.62, "0 to 1.5 eV": 0.82}, "shares_at_the_fermi_level_percent": {"O 2p": 3, "the rest": 96}, "states_at_the_fermi_level_per_eV_per_atom_of_its_element": {"Au 5d": 0.008, "O 2p": 0.19}}, "ground_state": {"method": "r²SCAN", "program": "our DFT code", "energy_above_hull_meV_per_atom": 65, "magnetic_order": "none"}, "notes_on_the_results": {"notes": ["Within 1.5 eV of the Fermi level the density of states, per eV and atom and averaged over about 0.1 eV, is highest (1.59) at +1.25 eV. It stays above half of that from +0.98 to +1.43 eV. Unaveraged, it is under 0.002, as in a gap or a very light band, from about −2.22 to −0.87 eV.", "The rest of the states lies in shells that aren't named, such as most elements' outer s, or in no orbital, as between the atoms. At the Fermi level it is so large that the named shells are a poor description. Most metals' empty p shells aren't projected on, so their neighbours' counts and shares take in part of that weight."]}, "run_times": {"this_property": ["Our DFT code, r²SCAN single point with density of states (9 atoms, 6×6×6 k-mesh, 11×11×11 k-mesh for the density of states): 37 s on 16 vCPUs (Intel Xeon)."]}}